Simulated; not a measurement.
{"property": "core-level binding energies and their shifts (XPS)", "surface": "bare α-Al₂O₃(0001)", "species": "What this step leaves on the surface.", "step": "Dissociative adsorption, on bare α-Al₂O₃(0001): SiMe₂(NMe₂)₂ dissociates at its bond to NMe₂", "equation": "SiMe₂(NMe₂)₂ → SiMe₂(NMe₂)* + NMe₂*", "notation": "A star marks what is bound to the surface. Me is methyl and NMe₂ is dimethylamido.", "molecules": ["SiMe₂(NMe₂)₂, bis(dimethylamino)dimethylsilane"], "structure_from": "r²SCAN+rVV10 in our DFT code relaxed it, after a search with a learned potential. In that functional the step's energy is -3.01 eV, where a negative one is downhill. That doesn't show that the step occurs, and the product may have lower forms.", "series": ["Core levels after a step on several surfaces: SiMe₂(NMe₂)₂ dissociates at its bond to NMe₂, changing the surface", "Core levels after a step on bare α-Al₂O₃(0001): a precursor of Si dissociates at its bond to NMe₂, changing the rest of the precursor"], "slab": "The slab was cut from the bulk crystal, with 4 Al–O₃–Al layers, of which the lowest is held. Its back is bare and relaxed. Here its cell has 56 Al, 84 O, Si, 6 C, 18 H and 2 N in all, on 1.37 nm², which makes 0.73 of the added species per nm².", "definition": "A binding energy is the energy that takes one electron out of that atom's core shell, with the other electrons relaxed and the nuclei held, as in the main line of an X-ray photoelectron spectrum (XPS). It counts from the clean face's vacuum level, with the substrate's own lines held where they are on the clean face, as spectra are aligned in practice. A measured spectrum counts from the sample's Fermi level, and so lies several eV lower, so it's the distances between the lines here, the substrate's included, that compare with one. A shift is this line less the other, so that a positive one is a higher binding energy. Its initial-state part is the change in the depth of the shell's Kohn–Sham level without a hole, and its final-state part is the rest, which is negative where the hole is better screened. Satellites, multiplets and vibrations are left out.", "method": "Plane-wave PAW DFT in VASP 6.6.1, in r²SCAN, HSE06 and PBEsol, all on that one structure, with a cutoff of 450 eV, real-space projectors, Gaussian smearing of 0.05 eV, the Γ point, and the Coulomb kernel cut off across the vacuum. The PAW files are Al_GW, O, Si_GW, C, H and N_GW. Each energy is the difference of two self-consistent total energies, with and without the hole (ΔSCF). The hole is spherical and has no spin, and the rest of the core is frozen. The runs have no spin. The electron leaves the slab. Our own classical correction turns the thin slab, with a hole in every cell, into a thick solid with one hole. It treats the hole as a charge in a layered dielectric (after Komsa and Pasquarello, Phys. Rev. Lett. 110, 095505, 2013), whose permittivity is the slab's own answer to a field in r²SCAN. With a hole the bands' fillings are held, with few or no empty bands, so VASP's warnings of too few bands and of their order are expected. The energy is minimised until a step gains under 3 meV, or for at most 16 steps (twice, if those still gain over 30), in PBEsol from the ground state's orbitals, and then in each other functional from the last one's. That aims at the state which grows out of the ground state, though where the hole pulls an empty level down, electrons can drift into it. Charges are Bader's, from critic2, and count the hole's own. They're only a rough guide to a shift, since a hole makes its atom's basin swell, and the border between two atoms of one element moves easily. So a species' gain of Bader electrons overstates what the hole draws from the slab, most of all where its atom is bonded to the surface. A bond here is a distance within about 0.4 Å of the sum of two covalent radii. For H that is 0.3 Å, so a line's fragment may be named without an H that bridges to the surface.", "scale": "The calculation gives only differences, so each functional is made to match one measured line of each element, which no shift depends on: Si 2p3/2 at 107.1 eV in SiH4 gas (our estimate from the 107.3 eV that Ozaki et al., 2016 give for Si 2p, which we take for the doublet's centre); N 1s at 405.52 eV in NH3 gas (as given by Jana and Herbert, 2023); C 1s at 290.84 eV in CH4 gas (as given by Wang and Chong, 2025); O 1s at 539.9 eV in H2O gas (as given by Ozaki et al., 2016); Al 2p3/2 at 72.7 eV from the Fermi level in aluminium (as given by Preobrajenski et al., 2021), with HSE06 made to match r²SCAN on AlCl3 gas instead. ", "known_errors": "Our lab check was on OH, water and small molecules on oxides, half of them on TiO₂. r²SCAN missed 14 measured shifts between two lines of one element in one sample by 0.30 eV on average, or 11% of their mean size (HSE06 by 0.31 eV and PBEsol by 0.29 eV), and by 1.1 at most, and had the right sign in 14 of the 14 of 0.2 eV or more. It missed 4 distances between lines of unlike elements by 0.34 eV on average, or 0.16% (HSE06 by 0.26 eV and PBEsol by 0.53 eV), and by 0.5 at most. That met our own marks. It had no case like this one, with such a species on this sort of substrate, so these values' errors may be larger. The scale of Al is set in a metallic crystal, and carries over to other materials less well. On such scales r²SCAN's binding energies of gases were off from measurements by -0.1 to +0.1 eV for Sn, -1.2 to -0.3 eV for Ti, -1.1 to -0.3 eV for Cr, +0.3 to +0.4 eV for Fe and +0.2 to +0.9 eV for Co (at most 0.3%), and no other element was tested. A distance between such a line and another element's has that error too, and shifts between like compounds should be surer. On the molecules by which we chose the PAW files, r²SCAN's shifts differed on average from those of all-electron PySCF, whose whole core relaxes, by 0.18 eV for Si (7%; 6 molecules; 0.11 eV in the final-state part alone), 0.04 eV for N (1%; 8 molecules; 0.02 eV in the final-state part alone), 0.05 eV for C (1%; 10 molecules; 0.03 eV in the final-state part alone), 0.03 eV for O (2%; 8 molecules; 0.05 eV in the final-state part alone) and 0.15 eV for Al (6%; 6 molecules; 0.09 eV in the final-state part alone). In tests on a few insulators and semiconductors, a line moved by 0.03 eV on average and 0.16 at most with the holes twice as far apart, at the same coverage (21 holes, in PBEsol); by 0.03 eV on average and 0.10 at most with a thicker slab (9 holes, in PBEsol); by 0.01 eV on average and 0.08 at most with a finer k-mesh (15 holes, in PBEsol); by 0.03 eV on average and 0.13 at most with a cutoff of 600 eV and exact projectors (9 holes, in r²SCAN). Between our thin slabs of one compound, the distance of the substrate's own lines from each other varies by up to about 0.4 eV (0.7 in SrTiO₃). No shift of a surface species from a free molecule was checked against measurements, and such a one also has the error of the face's vacuum level. The lines are for this coverage, and include the field of the species in the other cells. In three PBEsol tests outside metals, a quarter of the coverage moved a line by 0.14 to 0.37 eV, or 14 to 27% of the species' change to the vacuum level. A line also depends on its structure: bonds 0.02 Å shorter moved one molecule's Hf 4f by 0.22 eV.", "doubts_on_the_structure": ["Each line's atom is described by its bonds in the structure that was used."], "substrate": {"about": "Its own lines are of a hole on one atom near the clean slab's middle, which is only 3 Å under its outermost atoms, moved by their initial-state shifts to the mean of that element's atoms there.", "binding_energy_eV": {"Al 2p3/2": {"r²SCAN": 78.69, "HSE06": 78.57, "PBEsol": 78.47}, "O 1s": {"r²SCAN": 535.34, "HSE06": 535.24, "PBEsol": 535.46}}, "electronic_permittivity_in_the_slab's_middle_in_r²SCAN": 3.2, "change_of_the_vacuum_level_from_the_clean_face's_in_r²SCAN_eV": -0.05}, "lines": [{"line": "Si 2p3/2", "atom": "Si1", "which_is": "Si in C4H12NSi, bonded to 2 C and N, and to O of the surface", "atoms_like_it_with_itself": 1, "bond_lengths_ang": {"C": [1.84, 1.86], "N": [1.87], "surface O": [1.7]}, "height_over_the_clean_face's_outermost_heavy_atom_ang": 1.8, "binding_energy_eV": {"r²SCAN": 106.64, "HSE06": 106.68, "PBEsol": 106.58}, "shifts": [{"from": "free SiMe2(NMe2)2's Si bonded to 2 N and 2 C", "eV": {"r²SCAN": 0.7, "HSE06": 0.71, "PBEsol": 0.68}, "initial-state_part_in_r²SCAN_eV": 1.54, "final-state_part_in_r²SCAN_eV": -0.84}], "in_r²SCAN": {"bader_charge_without_and_with_the_hole_e": [2.92, 2.31], "species'_gain_of_bader_electrons_with_the_hole": 0.26, "correction_for_the_hole's_images_already_included_eV": 2.48}}, {"line": "N 1s", "atom": "N2", "which_is": "N in C4H12NSi, bonded to 2 C and Si, and to Al of the surface", "atoms_like_it_with_itself": 1, "bond_lengths_ang": {"C": [1.49, 1.49], "Si": [1.87], "surface Al": [1.97]}, "height_over_the_clean_face's_outermost_heavy_atom_ang": 2.1, "binding_energy_eV": {"r²SCAN": 404.61, "HSE06": 404.69, "PBEsol": 404.75}, "shifts": [{"from": "free SiMe2(NMe2)2's N bonded to 2 C and Si", "eV": {"r²SCAN": 0.95, "HSE06": 1.01, "PBEsol": 0.94}, "initial-state_part_in_r²SCAN_eV": 1.97, "final-state_part_in_r²SCAN_eV": -1.02}], "in_r²SCAN": {"bader_charge_without_and_with_the_hole_e": [-1.58, -1.37], "species'_gain_of_bader_electrons_with_the_hole": 0.14, "correction_for_the_hole's_images_already_included_eV": 2.5}}, {"line": "C 1s", "atom": "C3", "which_is": "C in C4H12NSi, bonded to 3 H and Si", "atoms_like_it_with_itself": 1, "bond_lengths_ang": {"H": [1.09, 1.09, 1.09], "Si": [1.84]}, "height_over_the_clean_face's_outermost_heavy_atom_ang": 2.6, "binding_energy_eV": {"r²SCAN": 288.57, "HSE06": 288.59, "PBEsol": 288.64}, "shifts": [{"from": "free SiMe2(NMe2)2's C bonded to 3 H and Si", "eV": {"r²SCAN": -1.01, "HSE06": -1.01, "PBEsol": -0.99}, "initial-state_part_in_r²SCAN_eV": -0.07, "final-state_part_in_r²SCAN_eV": -0.94}], "in_r²SCAN": {"bader_charge_without_and_with_the_hole_e": [-0.85, -1.48], "species'_gain_of_bader_electrons_with_the_hole": 0.11, "correction_for_the_hole's_images_already_included_eV": 2.54}}, {"line": "C 1s", "atom": "C4", "which_is": "C in C4H12NSi, bonded to 3 H and Si", "atoms_like_it_with_itself": 1, "bond_lengths_ang": {"H": [1.09, 1.09, 1.09], "Si": [1.86]}, "height_over_the_clean_face's_outermost_heavy_atom_ang": 2.5, "binding_energy_eV": {"r²SCAN": 289.06, "HSE06": 289.09, "PBEsol": 289.12}, "shifts": [{"from": "free SiMe2(NMe2)2's C bonded to 3 H and Si", "eV": {"r²SCAN": -0.51, "HSE06": -0.51, "PBEsol": -0.52}, "initial-state_part_in_r²SCAN_eV": 0.37, "final-state_part_in_r²SCAN_eV": -0.88}], "in_r²SCAN": {"bader_charge_without_and_with_the_hole_e": [-0.76, -1.42], "species'_gain_of_bader_electrons_with_the_hole": 0.1, "correction_for_the_hole's_images_already_included_eV": 2.53}}, {"line": "N 1s", "atom": "N5", "which_is": "N in C2H6N, bonded to 2 C, and to Al of the surface", "atoms_like_it_with_itself": 1, "bond_lengths_ang": {"C": [1.44, 1.44], "surface Al": [1.82]}, "height_over_the_clean_face's_outermost_heavy_atom_ang": 2.3, "binding_energy_eV": {"r²SCAN": 401.64, "HSE06": 401.65, "PBEsol": 401.88}, "shifts": [{"from": "free SiMe2(NMe2)2's N bonded to 2 C and Si", "eV": {"r²SCAN": -2.02, "HSE06": -2.03, "PBEsol": -1.93}, "initial-state_part_in_r²SCAN_eV": -1.19, "final-state_part_in_r²SCAN_eV": -0.83}], "in_r²SCAN": {"bader_charge_without_and_with_the_hole_e": [-1.46, -1.29], "species'_gain_of_bader_electrons_with_the_hole": 0.13, "correction_for_the_hole's_images_already_included_eV": 2.55}}, {"line": "C 1s", "atom": "C6", "which_is": "C in C4H12NSi, bonded to 3 H and N", "atoms_like_it_with_itself": 2, "bond_lengths_ang": {"H": [1.09, 1.09, 1.09], "N": [1.49]}, "height_over_the_clean_face's_outermost_heavy_atom_ang": 2.8, "binding_energy_eV": {"r²SCAN": 290.69, "HSE06": 290.72, "PBEsol": 290.65}, "shifts": [{"from": "free SiMe2(NMe2)2's C bonded to 3 H and N", "eV": {"r²SCAN": -0.35, "HSE06": -0.33, "PBEsol": -0.37}, "initial-state_part_in_r²SCAN_eV": 0.59, "final-state_part_in_r²SCAN_eV": -0.94}], "in_r²SCAN": {"bader_charge_without_and_with_the_hole_e": [0.26, -0.8], "species'_gain_of_bader_electrons_with_the_hole": 0.11, "range_of_the_like_atoms'_initial-state_shifts_from_this_one_eV": [0.0, 0.25], "correction_for_the_hole's_images_already_included_eV": 2.57}}, {"line": "C 1s", "atom": "C7", "which_is": "C in C2H6N, bonded to 3 H and N", "atoms_like_it_with_itself": 2, "bond_lengths_ang": {"H": [1.09, 1.1, 1.11], "N": [1.44]}, "height_over_the_clean_face's_outermost_heavy_atom_ang": 3.0, "binding_energy_eV": {"r²SCAN": 289.61, "HSE06": 289.62, "PBEsol": 289.64}, "shifts": [{"from": "free SiMe2(NMe2)2's C bonded to 3 H and N", "eV": {"r²SCAN": -1.43, "HSE06": -1.43, "PBEsol": -1.38}, "initial-state_part_in_r²SCAN_eV": -0.64, "final-state_part_in_r²SCAN_eV": -0.79}], "in_r²SCAN": {"bader_charge_without_and_with_the_hole_e": [0.44, -0.74], "species'_gain_of_bader_electrons_with_the_hole": 0.09, "correction_for_the_hole's_images_already_included_eV": 2.6}}, {"line": "O 1s", "atom": "O8", "which_is": "surface O bonded to 2 Al, and to Si of the species", "atoms_like_it_with_itself": 1, "bond_lengths_ang": {"Al": [1.86, 1.92], "species Si": [1.7]}, "height_over_the_clean_face's_outermost_heavy_atom_ang": 0.1, "binding_energy_eV": {"r²SCAN": 537.01, "HSE06": 536.93, "PBEsol": 537.05}, "shifts": [{"from": "the substrate's own line", "eV": {"r²SCAN": 1.67, "HSE06": 1.69, "PBEsol": 1.59}, "initial-state_part_in_r²SCAN_eV": 1.54, "final-state_part_in_r²SCAN_eV": 0.13}], "in_r²SCAN": {"bader_charge_without_and_with_the_hole_e": [-1.68, -0.98], "correction_for_the_hole's_images_already_included_eV": 2.31}}, {"line": "Al 2p3/2", "atom": "Al9", "which_is": "surface Al bonded to 3 O, and to N of the species", "atoms_like_it_with_itself": 1, "bond_lengths_ang": {"O": [1.75, 1.76, 1.78], "species N": [1.82]}, "height_over_the_clean_face's_outermost_heavy_atom_ang": 0.5, "binding_energy_eV": {"r²SCAN": 77.14, "HSE06": 77.07, "PBEsol": 77.1}, "shifts": [{"from": "the substrate's own line", "eV": {"r²SCAN": -1.55, "HSE06": -1.51, "PBEsol": -1.38}, "initial-state_part_in_r²SCAN_eV": -1.81, "final-state_part_in_r²SCAN_eV": 0.26}], "in_r²SCAN": {"bader_charge_without_and_with_the_hole_e": [2.47, 2.94], "correction_for_the_hole's_images_already_included_eV": 2.34}}, {"line": "Al 2p3/2", "atom": "Al10", "which_is": "surface Al bonded to 3 O, and to N of the species", "atoms_like_it_with_itself": 1, "bond_lengths_ang": {"O": [1.72, 1.72, 1.73], "species N": [1.97]}, "height_over_the_clean_face's_outermost_heavy_atom_ang": 0.3, "binding_energy_eV": {"r²SCAN": 78.2, "HSE06": 78.13, "PBEsol": 78.1}, "shifts": [{"from": "the substrate's own line", "eV": {"r²SCAN": -0.49, "HSE06": -0.44, "PBEsol": -0.38}, "initial-state_part_in_r²SCAN_eV": -0.73, "final-state_part_in_r²SCAN_eV": 0.24}], "in_r²SCAN": {"bader_charge_without_and_with_the_hole_e": [2.46, 2.92], "correction_for_the_hole's_images_already_included_eV": 2.31}}, {"line": "O 1s", "atom": "O11", "which_is": "surface O bonded to 5 Al", "atoms_like_it_with_itself": 3, "bond_lengths_ang": {"Al": [1.88, 1.89, 2.02, 2.08, 2.26]}, "height_over_the_clean_face's_outermost_heavy_atom_ang": -2.1, "binding_energy_eV": {"r²SCAN": 535.88, "HSE06": 535.78, "PBEsol": 535.98}, "shifts": [{"from": "the substrate's own line", "eV": {"r²SCAN": 0.54, "HSE06": 0.55, "PBEsol": 0.52}, "initial-state_part_in_r²SCAN_eV": 0.61, "final-state_part_in_r²SCAN_eV": -0.07}], "in_r²SCAN": {"bader_charge_without_and_with_the_hole_e": [-1.7, -0.99], "range_of_the_like_atoms'_initial-state_shifts_from_this_one_eV": [-0.25, 0.05], "correction_for_the_hole's_images_already_included_eV": 2.16}}, {"line": "Al 2p3/2", "atom": "Al12", "which_is": "surface Al bonded to 6 O", "atoms_like_it_with_itself": 1, "bond_lengths_ang": {"O": [1.73, 1.74, 1.86, 2.08, 2.11, 2.18]}, "height_over_the_clean_face's_outermost_heavy_atom_ang": -0.7, "binding_energy_eV": {"r²SCAN": 78.86, "HSE06": 78.77, "PBEsol": 78.65}, "shifts": [{"from": "the substrate's own line", "eV": {"r²SCAN": 0.17, "HSE06": 0.2, "PBEsol": 0.18}, "initial-state_part_in_r²SCAN_eV": 0.06, "final-state_part_in_r²SCAN_eV": 0.11}], "in_r²SCAN": {"bader_charge_without_and_with_the_hole_e": [2.49, 2.92], "correction_for_the_hole's_images_already_included_eV": 2.21}}], "agreement_of_the_functionals": {"shifts_whose_sign_they_agree_on": 12, "shifts_whose_sign_they_disagree_on": 0, "their_mean_span": "0.06 eV, or 7% of the shifts' mean size"}, "clean_face's_top_atoms'_binding_energies_in_r²SCAN_eV": ["Al bonded to 3 O, 0.0 Å deep: 79.04", "O bonded to 3 Al, 0.1 Å deep: 535.48", "Al bonded to 6 O, 1.0 Å deep: 78.19", "Al bonded to 6 O, 1.3 Å deep: 78.65"], "structure": {"about": "In Å, with z along the outward normal. The atoms with lines are numbered, and the rest of the species and the slab's nearest atoms follow.", "cell_ang": [[12.576, 0.0, 0.0], [-6.288, 10.891, 0.0], [0.0, 0.0, 21.0]], "atoms": ["Si1 0.00 0.00 0.00", "N2 -0.23 1.83 0.32", "C3 1.52 -0.59 0.84", "C4 -1.46 -0.87 0.75", "N5 4.24 1.31 0.52", "C6 0.94 2.42 1.04", "C7 4.86 0.23 1.25", "O8 0.11 -0.32 -1.67", "Al9 4.11 1.19 -1.30", "Al10 -0.39 2.66 -1.46", "O11 1.63 -0.97 -3.90", "Al12 0.49 -1.96 -2.45", "H -1.50 -1.88 0.34", "H -1.30 -0.94 1.83", "H -2.42 -0.40 0.58", "H 1.75 -1.59 0.46", "H 1.34 -0.66 1.92", "H 2.39 0.04 0.67", "C -1.47 2.15 1.08", "H 1.00 2.04 2.06", "H 1.86 2.17 0.52", "H 0.83 3.51 1.07", "H -1.49 1.65 2.05", "H -2.35 1.87 0.49", "H -1.51 3.23 1.25", "C 4.41 2.57 1.19", "H 4.77 -0.71 0.70", "H 4.41 0.08 2.24", "H 5.94 0.40 1.41", "H 4.02 3.39 0.58", "H 5.48 2.80 1.39", "H 3.90 2.59 2.17", "O 1.14 2.12 -2.01", "O -0.67 4.30 -1.89", "O 2.05 -2.52 -1.93", "O -1.71 1.66 -1.97", "O -0.79 -3.00 -1.93", "O 3.81 2.77 -1.99", "O 5.60 0.57 -2.00", "O 2.81 0.17 -1.96", "Al 0.50 -1.95 -5.04", "Al 1.49 0.74 -3.13", "Al -1.36 0.17 -2.82", "Al 3.20 -1.39 -2.71", "O -0.91 -1.36 -3.92", "O 0.71 -3.48 -4.00", "Al 3.27 -1.46 -5.37", "O -2.47 -0.96 -1.96", "O 3.48 -2.88 -4.07", "O 4.26 -0.49 -4.09", "O -0.18 1.06 -4.07", "O 1.91 -2.41 -6.24", "Al -0.42 -4.56 -2.73", "O 0.21 -0.50 -6.25", "Al 2.33 -4.02 -3.01", "Al -2.22 -2.50 -3.01"]}, "run_times": ["the ground state of a slab in VASP, in PBEsol and then r²SCAN and then HSE06, with its answer to a field (167 atoms): 2,802 s on 16 vCPUs (AMD EPYC).", "a core hole of a slab in VASP, in PBEsol and then r²SCAN and then HSE06, 12 runs (167 atoms): 696 to 1,764 s each on 16 vCPUs (AMD EPYC, Intel Xeon)."]}